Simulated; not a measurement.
{"formula": "Cr7C3", "space_group": "Pnma", "property": "magnetic order and moments", "units": {"net spin moment": "μB per formula unit", "spin moment of Cr": "μB"}, "notes": ["An atom's calculated moment is the spin within a sphere whose radius is about 0.4 of its shortest bond. That isn't what is measured: in an ionic crystal it leaves out part of the ion's spin, a tenth in one test. So no difference from a measured moment is worked out.", "The measured volume is a single paper's, mostly at room temperature, and other papers' can differ from it by 1 or 2%.", "A ground state's magnetic order is among collinear orders.", "A ground state's net spin moment is of the spins alone.", "A ground state's spin moment of Cr is of the spin within an atomic sphere.", "A hybrid's magnetic order is among a few collinear orders from r²SCAN's search.", "The starting structure is a measured one from the Crystallography Open Database, with 40 atoms in the primitive cell.", "Each ground state has the lowest of a few collinear magnetic orders, which needn't be the real crystal's.", "A method without structure_from relaxed the crystal itself. Its time sums all of its runs on this crystal, with any search of magnetic orders. A method with structure_from starts from that ground state, whose runs its time leaves out, and so does one with relaxed_again_from, which then relaxes the crystal by its own method. Runs on elements and free atoms, which many crystals share, are mostly left out too. Machines differ, so like runs' times can differ severalfold. K-points are counted before symmetry."], "calculated": {"the local density approximation": [{"method": "LDA", "program": "our DFT code", "values": {"magnetic order": "none", "net spin moment": 0.0, "spin moment of Cr": 0.0}, "volume_above_measured_percent": -7.8, "vCPU_hours": 4.7, "longest_run": "Our DFT code, LDA single point (80 atoms, 48 k-points, spin-polarised, light settings): 3.6 min on 16 vCPUs (Intel Xeon)"}], "GGAs": [{"method": "AM05", "program": "VASP 6.6.1", "values": {"magnetic order": "none", "net spin moment": 0.0, "spin moment of Cr": 0.0}, "volume_above_measured_percent": -6.0}, {"method": "BLYP", "program": "our DFT code", "values": {"magnetic order": "none", "net spin moment": 0.0, "spin moment of Cr": 0.0}, "volume_above_measured_percent": 1.2, "vCPU_hours": 9.5, "longest_run": "Our DFT code, BLYP relaxation (40 atoms, 108 k-points, spin-polarised, 10 steps): 3.4 min on 16 vCPUs (AMD EPYC)"}, {"method": "PBE", "program": "VASP 6.6.1", "values": {"magnetic order": "none", "net spin moment": 0.0, "spin moment of Cr": 0.0}, "volume_above_measured_percent": -2.6}, {"method": "PBE", "program": "our DFT code", "values": {"magnetic order": "none", "net spin moment": 0.0, "spin moment of Cr": 0.0}, "volume_above_measured_percent": -2.6, "vCPU_hours": 8.4, "longest_run": "Our DFT code, PBE single point (40 atoms, 80 k-points, spin-polarised, light settings): 3.0 min on 16 vCPUs (Intel Xeon)"}, {"method": "PBEsol", "program": "our DFT code", "values": {"magnetic order": "none", "net spin moment": 0.0, "spin moment of Cr": 0.0}, "volume_above_measured_percent": -5.6, "vCPU_hours": 5.2, "longest_run": "Our DFT code, PBEsol single point (40 atoms, 120 k-points, spin-polarised, light settings): 2.1 min on 16 vCPUs (Intel Xeon)"}, {"method": "PBEsol", "program": "VASP 6.6.1", "values": {"magnetic order": "none", "net spin moment": 0.0, "spin moment of Cr": 0.0}, "volume_above_measured_percent": -5.5}, {"method": "revPBE", "program": "our DFT code", "values": {"magnetic order": "none", "net spin moment": 0.0, "spin moment of Cr": 0.0}, "volume_above_measured_percent": -1.4, "vCPU_hours": 12, "longest_run": "Our DFT code, revPBE relaxation (40 atoms, 120 k-points, spin-polarised, 10 steps): 4.6 min on 16 vCPUs (Intel Xeon)"}, {"method": "RPBE", "program": "our DFT code", "values": {"magnetic order": "none", "net spin moment": 0.0, "spin moment of Cr": 0.0}, "volume_above_measured_percent": -0.9, "vCPU_hours": 16, "longest_run": "Our DFT code, RPBE single point (40 atoms, 80 k-points, spin-polarised, light settings): 9.1 min on 32 vCPUs (AMD EPYC)"}], "GGAs with dispersion forces": [{"method": "BEEF-vdW", "program": "VASP 6.6.1", "values": {"magnetic order": "none", "net spin moment": 0.0, "spin moment of Cr": 0.0}, "volume_above_measured_percent": -2.3}, {"method": "optB86b-vdW", "program": "VASP 6.6.1", "values": {"magnetic order": "none", "net spin moment": 0.0, "spin moment of Cr": 0.0}, "volume_above_measured_percent": -4.0}, {"method": "optB88-vdW", "program": "VASP 6.6.1", "values": {"magnetic order": "none", "net spin moment": 0.0, "spin moment of Cr": 0.0}, "volume_above_measured_percent": -2.7}, {"method": "PBE+D3", "program": "our DFT code", "values": {"magnetic order": "none", "net spin moment": 0.0, "spin moment of Cr": 0.0}, "volume_above_measured_percent": -5.0, "vCPU_hours": 6.9, "longest_run": "Our DFT code, PBE+D3 single point (40 atoms, 80 k-points, spin-polarised, light settings): 2.9 min on 16 vCPUs (Intel Xeon)"}, {"method": "rev-vdW-DF2", "program": "VASP 6.6.1", "values": {"magnetic order": "none", "net spin moment": 0.0, "spin moment of Cr": 0.0}, "volume_above_measured_percent": -3.9}, {"method": "revPBE+D3", "program": "our DFT code", "values": {"magnetic order": "none", "net spin moment": 0.0, "spin moment of Cr": 0.0}, "volume_above_measured_percent": -6.0, "vCPU_hours": 8.1, "longest_run": "Our DFT code, revPBE+D3 single point (80 atoms, 48 k-points, spin-polarised, light settings): 2.7 min on 16 vCPUs (AMD EPYC)"}, {"method": "rVV10", "program": "VASP 6.6.1", "values": {"magnetic order": "none", "net spin moment": 0.0, "spin moment of Cr": 0.0}, "volume_above_measured_percent": -1.0}, {"method": "vdW-DF-cx", "program": "VASP 6.6.1", "values": {"magnetic order": "none", "net spin moment": 0.0, "spin moment of Cr": 0.0}, "volume_above_measured_percent": -4.9}, {"method": "vdW-DF2", "program": "VASP 6.6.1", "values": {"magnetic order": "none", "net spin moment": 0.0, "spin moment of Cr": 0.0}, "volume_above_measured_percent": 3.1}, {"method": "vdW-DF3-opt2", "program": "VASP 6.6.1", "values": {"magnetic order": "none", "net spin moment": 0.0, "spin moment of Cr": 0.0}, "volume_above_measured_percent": -4.2}], "meta-GGAs": [{"method": "MS2", "program": "VASP 6.6.1", "qualified_as": {"net spin moment": "in its own antiferromagnetic order"}, "notes": ["In our tests on magnetic metals, MS2's runs in VASP on one structure settled in states up to 0.17 eV per atom apart."], "values": {"magnetic order": "antiferromagnetic", "net spin moment": 0.0, "spin moment of Cr": 0.53}, "volume_above_measured_percent": -4.0}, {"method": "OFR2", "program": "VASP 6.6.1", "values": {"magnetic order": "none", "net spin moment": 0.0, "spin moment of Cr": 0.0}, "volume_above_measured_percent": -4.4}, {"method": "revTPSS", "program": "VASP 6.6.1", "values": {"magnetic order": "none", "net spin moment": 0.0, "spin moment of Cr": 0.0}, "volume_above_measured_percent": -4.9}, {"method": "r²SCAN", "program": "our DFT code", "qualified_as": {"magnetic order": "its energy against the other sort of order wasn't established", "net spin moment": "in its own antiferromagnetic order"}, "notes": ["In our tests r²SCAN made most magnetic metals' net moments too large, a few by over half. A weak moment can be several times too large, and even a large one may not be real."], "values": {"magnetic order": "antiferromagnetic", "net spin moment": 0.0, "spin moment of Cr": 1.27}, "volume_above_measured_percent": -3.0, "vCPU_hours": 430, "H100_GPU_hours": 0.86, "longest_run": "Our DFT code, r²SCAN single point, with its SCF unconverged (40 atoms, 120 k-points, spin-polarised, light settings): 99 min on 4 vCPUs (Intel Xeon 6975P-C)"}, {"method": "r²SCAN", "program": "VASP 6.6.1", "qualified_as": {"magnetic order": "undecided", "net spin moment": "in its own antiferromagnetic order"}, "notes": ["In our tests r²SCAN made most magnetic metals' net moments too large, a few by over half. A weak moment can be several times too large, and even a large one may not be real."], "values": {"magnetic order": "antiferromagnetic", "net spin moment": 0.0, "spin moment of Cr": 0.79}, "volume_above_measured_percent": -3.6}, {"method": "r²SCAN+D3", "program": "our DFT code", "qualified_as": {"net spin moment": "in its own antiferromagnetic order"}, "notes": ["In our tests, without D3, r²SCAN made most magnetic metals' net moments too large, a few by over half. A weak moment can be several times too large, and even a large one may not be real."], "values": {"magnetic order": "antiferromagnetic", "net spin moment": 0.0, "spin moment of Cr": 1.03}, "volume_above_measured_percent": -4.7, "vCPU_hours": 382, "longest_run": "Our DFT code, r²SCAN+D3 single point (40 atoms, 120 k-points, spin-polarised, light settings): 35 min on 16 vCPUs (Intel Xeon)"}, {"method": "r²SCAN+D4", "program": "our DFT code", "qualified_as": {"magnetic order": "its energy against the other sort of order wasn't established", "net spin moment": "in its own antiferromagnetic order"}, "notes": ["In our tests, without D4, r²SCAN made most magnetic metals' net moments too large, a few by over half. A weak moment can be several times too large, and even a large one may not be real."], "values": {"magnetic order": "antiferromagnetic", "net spin moment": 0.0, "spin moment of Cr": 1.15}, "volume_above_measured_percent": -3.9, "vCPU_hours": 492, "longest_run": "Our DFT code, r²SCAN+D4 relaxation (40 atoms, 112 k-points, spin-polarised, 19 steps): 1.9 h on 16 vCPUs (Intel Xeon)"}, {"method": "r²SCAN+rVV10", "program": "our DFT code", "qualified_as": {"magnetic order": "its energy against the other sort of order wasn't established", "net spin moment": "in its own antiferromagnetic order"}, "notes": ["In our tests, without rVV10, r²SCAN made most magnetic metals' net moments too large, a few by over half. A weak moment can be several times too large, and even a large one may not be real."], "values": {"magnetic order": "antiferromagnetic", "net spin moment": 0.0, "spin moment of Cr": 1.11}, "volume_above_measured_percent": -4.0, "vCPU_hours": 499, "longest_run": "Our DFT code, r²SCAN+rVV10 relaxation (40 atoms, 112 k-points, spin-polarised, 15 steps): 2.3 h on 32 vCPUs (AMD EPYC)"}, {"method": "r²SCAN-L", "program": "VASP 6.6.1", "values": {"magnetic order": "none", "net spin moment": 0.0, "spin moment of Cr": 0.0}, "volume_above_measured_percent": -2.9}, {"method": "SCAN", "program": "VASP 6.6.1", "qualified_as": {"magnetic order": "undecided", "net spin moment": "in its own antiferromagnetic order"}, "values": {"magnetic order": "antiferromagnetic", "net spin moment": 0.0, "spin moment of Cr": 0.61}, "volume_above_measured_percent": -4.8}], "hybrid functionals": [{"method": "B3LYP", "program": "our DFT code", "qualified_as": {"magnetic order": "its energy against the other sort of order wasn't established"}, "values": {"magnetic order": "ferrimagnetic", "net spin moment": 4.0, "spin moment of Cr": 2.88}, "volume_above_measured_percent": 16.5, "vCPU_hours": 2673, "H100_GPU_hours": 0.86, "longest_run": "Our DFT code, B3LYP relaxation, unfinished (40 atoms, 54 k-points, spin-polarised): 10 h on 32 vCPUs (AMD EPYC)"}, {"method": "HSE06", "program": "our DFT code", "qualified_as": {"magnetic order": "its energy against the other sort of order wasn't established"}, "values": {"magnetic order": "ferrimagnetic", "net spin moment": 3.99, "spin moment of Cr": 2.94}, "volume_above_measured_percent": 14.5, "vCPU_hours": 1118, "H100_GPU_hours": 0.86, "longest_run": "Our DFT code, HSE06 relaxation (40 atoms, 54 k-points, spin-polarised, 12 steps): 5.6 h on 32 vCPUs (AMD EPYC)"}, {"method": "HSE06+D3", "program": "our DFT code", "qualified_as": {"magnetic order": "its energy against the other sort of order wasn't established"}, "values": {"magnetic order": "ferrimagnetic", "net spin moment": 3.7, "spin moment of Cr": 2.76}, "volume_above_measured_percent": 8.9, "vCPU_hours": 1008, "longest_run": "Our DFT code, HSE06+D3 relaxation (40 atoms, 30 k-points, spin-polarised, 26 steps): 8.5 h on 32 vCPUs (AMD EPYC)"}, {"method": "HSEsol", "program": "our DFT code", "qualified_as": {"magnetic order": "its energy against the other sort of order wasn't established"}, "values": {"magnetic order": "ferrimagnetic", "net spin moment": 3.99, "spin moment of Cr": 2.81}, "volume_above_measured_percent": 9.3, "vCPU_hours": 950, "H100_GPU_hours": 0.86, "longest_run": "Our DFT code, HSEsol relaxation (40 atoms, 54 k-points, spin-polarised, 12 steps): 5.6 h on 32 vCPUs (AMD EPYC)"}, {"method": "r²SCAN0", "program": "our DFT code", "qualified_as": {"magnetic order": "undecided"}, "values": {"magnetic order": "ferrimagnetic", "net spin moment": 4.0, "spin moment of Cr": 3.12}, "volume_above_measured_percent": 18.5, "vCPU_hours": 1941, "H100_GPU_hours": 0.86, "longest_run": "Our DFT code, r²SCAN0 single point (40 atoms, 54 k-points, spin-polarised): 4.6 h on 32 vCPUs (AMD EPYC)"}]}, "without_a_value": [{"methods": ["r²SCANh in our DFT code", "r²SCAN in ABINIT"], "why": "It gave no result. It was stopped before it finished."}, {"methods": ["LAK in VASP"], "why": "It gave no result. The electrons did not reach self-consistency."}, {"methods": ["PBE+U in our DFT code"], "why": "Our set-up doesn't run it: PBE+U's Hubbard U and elements' energies were fitted to oxides, and don't hold in an alloy."}], "notes_on_the_results": {"notes_on_several_methods": [{"methods": ["B3LYP", "HSE06", "HSEsol", "PBE0", "r²SCAN0"], "note": "Its relaxed structure has space group P2_12_12_1."}]}}